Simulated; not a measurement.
{"formula": "Na2TlCrBr6", "space_group": "R3", "property": "refractive index and optical absorption", "method": {"name": "r²SCAN+U+rVV10 by independent particles, moved to HSE06's gap, without excitons, local fields, phonons or spin–orbit coupling", "program": "dft", "known_error": "We have no test on magnets, and in our tests on 54 other crystals with direct gaps over 1.2 eV, it missed the refractive index measured below the gap by 3% on average."}, "notes": ["In a magnet one shift for all transitions is crude, and those within an ion's own shell, which colour many such crystals, are missing. If p, d or f levels of Tl form a band edge, spin–orbit coupling mixes them, which can brighten a weak or forbidden transition, though not one that parity forbids.", "The onsets share the error of HSE06's gap. In our tests on 44 magnetic insulators of 3d metals, HSE06 missed the measured gap, mostly an edge of absorption, by 0.7 eV on average, and was usually too wide.", "Coordinates of k are in the reciprocal axes of the conventional cell.", "The remaining notes are on the crystal's structure and ground state.", "In our tests on five chlorides and bromides, the gap in r²SCAN with a U was up to 1.5 eV too narrow.", "r²SCAN+U+rVV10 can choose the wrong magnetic order, or give one to a crystal that really has none."], "caution": "The crystal's structure or ground state is in some doubt; see the notes after the results.", "structure": {"cell": {"a": 7.2, "c": 19.744}, "sites": [["Na", "3a", 0, 0, 0], ["Na", "3a", 0, 0, 0.4779], ["Tl", "3a", 0, 0, 0.1853], ["Cr", "3a", 0, 0, 0.6685], ["Br", "9b", -0.0025, 0.2896, 0.7411], ["Br", "9b", 0.0325, 0.7368, 0.5912]], "relaxed_in": "r²SCAN+U+rVV10 (U = 1 eV on Cr)", "starting_structure": "a calculated one from the Alexandria database"}, "values": {"refractive_index_at_long_wavelengths": 1.99, "electronic_permittivity": 3.96, "refractive_index_at_589_nm": 2.13, "refractive_index_at_589_nm_by_polarisation": {"across c": 2.13, "along c": 2.15}, "birefringence_at_long_wavelengths": 0.008, "birefringence_at_589_nm": 0.018, "abbe_number": null, "onset_of_direct_absorption_at_1_per_μm_eV": 2.55, "onset_above_band_gap_eV": 0.13, "onset_of_direct_absorption_at_10_per_μm_eV": 2.59, "direct_absorption_at_589_nm_per_μm": 0, "efficiency_of_an_ideal_solar_cell_0.5_μm_thick_by_direct_absorption_percent": 10.1}, "ground_state": {"method": "r²SCAN+U+rVV10", "program": "dft", "energy_above_hull_meV_per_atom": 63, "magnetic_order": "ferromagnetic", "kind_of_order_is_decided_in_this_method": false}, "notes_on_the_results": {"notes": ["Every transition is moved up by 0.74 eV, which makes the least direct gap 2.55 eV, as in HSE06. The band gap in HSE06 is 2.42 eV, and without phonons nothing is absorbed between the two.", "The transition across r²SCAN+U+rVV10's least direct gap, at a point near k = (0.33, 0, 0.5), is weak: its Kane energy 2|p|²/m is 0.27 eV, as a mean over polarisations (0.36 across c and 0.08 along c). The first transition at that point whose mean Kane energy is 1 eV or more lies 2.45 eV higher. But absorption is strong just above that gap, so the transition across the least direct gap doesn't describe the edge.", "Up to 10 eV, the mean ε₂, smoothed by 0.1 eV, has 5 peaks, of which the lowest in energy and the most prominent are 1.8 at 2.7 eV, 1.8 at 3.6 eV, 4.4 at 5.4 eV and 4.3 at 6.5 eV.", "The mean index rises by 0.4852 from 656 to 486 nm, for an Abbe number of 2.3, which doesn't count, since the crystal absorbs at or near those wavelengths.", "Sunlight (AM1.5G) offers 7.3 mA/cm² above the band gap of 2.42 eV, of which a film 500 nm thick on a mirror, with no reflection at its front, absorbs 5.2 by direct transitions. With only the radiative loss of a perfect absorber with that gap, a film's efficiency would be 10.1%.", "The remaining notes are on the crystal's structure and ground state.", "The magnetic order is undecided, since the lowest states are too close to rank with confidence. The spins lie 7.2 Å or more apart and hardly couple, so they would be paramagnetic at all but the lowest temperatures.", "The gap depends on the order: in r²SCAN+U+rVV10 and on the same k-points, another state, with opposed spins and no net moment, has a gap that is 0.14 eV wider."]}, "run_times": {"this_property": ["HSE06 single point with band energies (10 atoms, 3×3×3 k-mesh, bands at 6 k-points, spin-polarised): 22 s on 16 vCPUs (AMD EPYC).", "r²SCAN+U+rVV10 single point with independent-particle optics (10 atoms, 200 k-points, 103 bands, k·p interpolation between the k-points, spin-polarised): 1.7 min on 16 vCPUs (Intel Xeon).", "r²SCAN+U+rVV10 single point with independent-particle optics (10 atoms, 200 k-points, 1 k-point for the optics, 25 empty bands, spin-polarised): 77 s on 16 vCPUs (Intel Xeon).", "Together these used 53 vCPU-minutes."]}}